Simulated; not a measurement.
{"material": "Ta on AlGaSb₂(001)", "family": "semiconductors under one contact", "design": {"semiconductor": "AlGaSb2", "face": "(001)", "contact": "Ta"}, "name": "Ta on AlGaSb₂(001)", "semiconductor": "AlGaSb2", "semiconductor_face": "(001)", "contact": "Ta", "contact_structure": "bcc", "contact_space_group": "Im-3m", "spin": "none, so any magnetic order is left out", "terminating_element": null, "segregated_element": null, "method": "Periodic cells of alternating semiconductor and contact, each with two interfaces and its own orientation of the contact, which takes the strain. The learned potential PET-MAD chose each cell's endings and arrangement. Our DFT code then relaxed all but the semiconductor's middle in r²SCAN (PAW, 480 eV). A barrier joins r²SCAN's Fermi level to the bulk's HSE06 band edges through the electrostatic potential in that middle, with spin–orbit coupling in the valence edge. It and the interface energy are means of the cell's two interfaces. The interface energy is against the bulk semiconductor and the strained contact, whose strain energy is the learned potential's, at the chemical potentials given, which are in the middle of any range that is left free, and against the pure element for any added atoms. That with no reservoir has each cell at the potentials that favour it least, of those that the two crystals allow with the difference between the two mixed elements held as given. A relaxation has settled once its forces are under 0.12 eV/Å and the next step promises under 0.03 eV, or once they are under 0.35 eV/Å and two steps have gained under 0.03 eV.", "check_against_measurements": {"summary": "The calculated electron barriers were compared with 84 published values, for cleanly laid metals and a few silicides on 16 semiconductors, and their difference between two semiconductors under one contact was 0.42 eV off (root mean square), or 0.38 eV without two partly finished cases. Diamond, SiC, GaN and ZnO were then set aside, as their barriers had been 0.6 to 1.2 eV off in separate checks of changing the contact, and on the other eleven it was 0.30 eV off, against 0.58 eV for predicting none, with barriers that were 0.16 eV too low on average, and nearly 0.4 eV on ZnS, ZnTe and CdTe. The difference between two contacts on one III–V crystal was worse than predicting none, and so was that between two nitrides or other such compounds on Si or Ge. On Ge, counting a later comparison, six of the seven contacts that were calculated under 0.35 eV measure 0.49 to 0.60. The ordered alloys, InAs, GaSb, AlSb, AlP, BP, BAs, BeTe, CdSe, the polar faces of CdS, compound contacts on any of these but Si and Ge, hole barriers, interface energies and the effect of changing the face are unchecked.", "properties": {"electron barrier": {"bar": "missed, with an error in a change of 0.42 eV, against a bar of 0.40 and 1.50 for predicting no change, once two partly finished cases are counted", "least_change_taken_as_resolved": "0.45 eV"}}, "failed": {"a barrier's change between two contacts on one III–V crystal": "an error in a change of 0.22 eV, against a bar of 0.40 and 0.17 for predicting no change", "a barrier's change between two nitrides or other such compounds on Si or Ge": "an error in a change of 0.36 eV, against a bar of 0.40 and 0.26 for predicting no change"}}, "notes": ["every interface is clean and at 0 K; the search lets the outer 3 to 4 Å of each crystal mix, which for a reactive metal can take up most or all of the contact, as that may be only 11 Å thick", "the search is short and can miss the lowest arrangement, and the barriers have no image lowering or band bending", "the k-mesh is shifted to leave out the zone's centre, so states at a band's very edge aren't sampled; a negative barrier means that the Fermi level lies in the band, and its size is rough", "VASP supplied the band edges' small steps from the k-mesh to the true extrema, and the spin–orbit shift", "the two mixed elements' chemical potentials differ as the energies of formation of AlSb and GaSb do, or as nearly as the contact allows", "AlGaSb₂ is an ordered crystal, which stands for the alloy with equal parts", "a parent compound's calculated gap is 0.2 to 0.4 eV too narrow, so this crystal's is probably narrower than the real alloy's"], "caution": "Some of these results are doubtful; see the notes after them.", "electron_barrier_eV": 0.53, "hole_barrier_eV": 0.31, "hse06_band_gap_eV": 0.85, "interface_energy_J_per_m2": 0.77, "interface_energy_with_no_reservoir_J_per_m2": 0.82, "values_are": "means over the cells", "cells_without_a_result": 0, "barrier_standard_error_eV": 0.07, "barrier_standard_error_is": "from these cells' scatter", "chemical_potentials_against_the_elements_eV": {"Al": -0.3, "Ga": -0.23, "Sb": -0.23, "Ta": 0.0}, "cells": [{"contact_face": "(100)", "contact_strains_percent": [4.3, 4.3], "area_angstrom2": 95.0, "formula": "Al21Ga24Sb45Ta72", "electron_barrier_eV": 0.69, "hole_barrier_eV": 0.15, "interface_energy_J_per_m2": 0.55, "rough_electron_barriers_at_the_semiconductors_upper_and_lower_faces_from_the_field_in_its_middle_eV": [0.82, 0.57], "k_mesh": [4, 4, 1], "largest_force_eV_per_angstrom": 0.306, "relaxation_settled": true, "thickest_mixed_layer_angstrom": 0.0, "contact_atoms": 72, "contact_atoms_over_3.6_angstrom_from_the_semiconductors": 40, "structure_from_the_learned_potential": {"lattice_angstrom": [[4.358, 8.716, 0.0], [-8.716, 4.358, 0.0], [0.439, -2.291, 40.522]], "species": ["Ta", "Ta", "Ta", "Ta", "Ta", "Ta", "Ta", "Ta", "Ta", "Ta", "Ta", "Ta", "Ta", "Ta", "Ta", "Ta", "Ta", "Ta", "Ta", "Ta", "Ta", "Ta", "Ta", "Ta", "Ga", "Ga", "Ga", "Sb", "Sb", "Sb", "Sb", "Sb", "Al", "Al", "Al", "Al", "Al", "Sb", "Sb", "Sb", "Sb", "Sb", "Ga", "Ga", "Ga", "Ga", "Ga", "Sb", "Sb", "Sb", "Sb", "Sb", "Al", "Al", "Al", "Al", "Al", "Sb", "Sb", "Sb", "Sb", "Sb", "Ga", "Ga", "Ga", "Ga", "Ga", "Sb", "Sb", "Sb", "Sb", "Sb", "Al", "Al", "Al", "Al", "Al", "Sb", "Sb", "Sb", "Sb", "Sb", "Ga", "Ga", "Ga", "Ga", "Ga", "Sb", "Sb", "Sb", "Sb", "Sb", "Al", "Al", "Al", "Al", "Al", "Sb", "Sb", "Sb", "Sb", "Sb", "Ga", "Ga", "Ga", "Al", "Sb", "Sb", "Sb", "Sb", "Sb", "Ga", "Ga", "Ga", "Ta", "Ta", "Ta", "Ta", "Ta", "Ta", "Ta", "Ta", "Ta", "Ta", "Ta", "Ta", "Ta", "Ta", "Ta", "Ta", "Ta", "Ta", "Ta", "Ta", "Ta", "Ta", "Ta", "Ta", "Ta", "Ta", "Ta", "Ta", "Ta", "Ta", "Ta", "Ta", "Ta", "Ta", "Ta", "Ta", "Ta", "Ta", "Ta", "Ta", "Ta", "Ta", "Ta", "Ta", "Ta", "Ta", "Ta", "Ta"], "cartesian_positions_angstrom": [[-1.542, 4.462, -17.144], [-2.656, 7.705, -17.14], [0.651, 8.794, -17.152], [-4.822, 3.36, -17.142], [-3.727, 10.98, -17.12], [1.744, 5.548, -17.114], [-5.918, 6.651, -17.115], [-0.442, 1.196, -17.132], [-2.625, 2.29, -15.605], [-3.759, 5.521, -15.588], [-1.55, 9.836, -15.584], [-0.454, 6.608, -15.565], [2.863, 7.718, -15.551], [0.635, 3.439, -15.534], [-6.998, 4.457, -15.527], [-4.818, 8.812, -15.495], [-0.428, 1.287, -14.099], [-4.864, 3.242, -14.1], [0.676, 8.751, -14.107], [-2.663, 7.622, -14.037], [-1.573, 4.51, -14.014], [-3.622, 10.928, -13.968], [-5.992, 6.681, -13.93], [1.764, 5.66, -13.861], [-1.466, 9.675, -12.805], [-6.997, 4.457, -12.724], [-0.469, 6.736, -12.714], [-3.917, 5.398, -12.654], [-2.718, 2.197, -12.639], [3.006, 7.919, -12.554], [0.574, 3.53, -12.494], [-4.739, 8.77, -12.453], [-2.207, 11.302, -10.951], [-6.548, 6.161, -10.845], [2.166, 6.059, -10.873], [-2.061, 5.713, -10.646], [-2.173, 3.132, -10.23], [-4.33, 10.85, -9.308], [-4.325, 6.536, -9.28], [0.088, 6.54, -9.239], [-0.13, 11.023, -9.201], [0.048, 2.118, -9.166], [-4.39, 4.439, -7.652], [-4.342, 8.714, -7.723], [-0.02, -0.091, -7.697], [0.039, 4.349, -7.682], [-0.008, 8.776, -7.724], [-6.537, 4.358, -6.152], [2.179, 4.358, -6.152], [2.179, 8.716, -6.152], [-2.179, 4.358, -6.152], [-2.179, 8.716, -6.152], [-2.179, 10.896, -4.608], [-6.537, 6.537, -4.608], [2.179, 6.537, -4.608], [-2.179, 2.179, -4.608], [-2.179, 6.537, -4.608], [-4.358, 2.179, -3.064], [-4.358, 6.537, -3.064], [-4.358, 10.896, -3.064], [0.0, 2.179, -3.064], [0.0, 6.537, -3.064], [-4.358, 4.358, -1.532], [-4.358, 8.716, -1.532], [0.0, 0.0, -1.532], [0.0, 4.358, -1.532], [0.0, 8.716, -1.532], [-6.537, 4.358, 0.0], [2.179, 4.358, 0.0], [2.179, 8.716, 0.0], [-2.179, 4.358, 0.0], [-2.179, 8.716, 0.0], [-2.179, 10.896, 1.544], [-6.537, 6.537, 1.544], [2.179, 6.537, 1.544], [-2.179, 2.179, 1.544], [-2.179, 6.537, 1.544], [-4.358, 2.179, 3.088], [-4.358, 6.537, 3.088], [-4.358, 10.896, 3.088], [0.0, 2.179, 3.088], [0.0, 6.537, 3.088], [-4.358, 4.358, 4.62], [-4.358, 8.716, 4.62], [0.0, 0.0, 4.62], [0.0, 4.358, 4.62], [0.0, 8.716, 4.62], [-6.537, 4.358, 6.152], [2.179, 4.358, 6.152], [2.179, 8.716, 6.152], [-2.179, 4.358, 6.152], [-2.179, 8.716, 6.152], [-2.293, 10.897, 7.719], [-6.425, 6.516, 7.764], [2.313, 6.525, 7.676], [-2.217, 2.157, 7.611], [-2.223, 6.598, 7.749], [0.088, 6.578, 9.112], [-0.021, 10.812, 9.147], [-0.052, 2.169, 9.118], [-4.388, 10.734, 9.4], [-4.325, 6.72, 9.465], [-3.229, 4.348, 9.988], [-0.746, 4.396, 10.381], [3.764, 8.715, 10.598], [0.496, 8.692, 10.748], [-5.551, 9.783, 12.461], [-2.206, 10.877, 12.481], [-7.546, 5.518, 12.5], [-1.278, 7.519, 12.503], [-3.219, 3.209, 12.541], [2.196, 8.72, 12.674], [-4.38, 6.524, 12.682], [0.011, 4.33, 12.735], [-0.042, 9.745, 13.903], [-4.365, 11.975, 13.945], [-5.442, 4.333, 13.98], [-3.35, 8.732, 13.997], [1.046, 6.533, 14.007], [-6.524, 7.633, 14.039], [-2.218, 5.412, 14.054], [-1.064, 2.176, 14.049], [2.158, 8.706, 15.454], [-2.198, 10.884, 15.495], [-0.017, 4.353, 15.501], [-4.376, 6.519, 15.51], [-1.125, 7.627, 15.53], [-7.625, 5.422, 15.538], [-5.477, 9.82, 15.545], [-3.297, 3.233, 15.556], [-1.109, 2.158, 17.101], [1.066, 6.537, 17.096], [-0.023, 9.786, 17.089], [-4.378, 11.978, 17.094], [-3.288, 8.712, 17.101], [-6.555, 7.615, 17.11], [-5.469, 4.332, 17.099], [-2.201, 5.436, 17.114], [-5.465, 9.8, 18.68], [-4.378, 6.525, 18.672], [-1.108, 7.621, 18.679], [-0.018, 4.347, 18.683], [-7.646, 5.429, 18.676], [-2.199, 10.882, 18.681], [-3.292, 3.25, 18.679], [2.159, 8.702, 18.675], [1.073, 6.523, 20.244], [-6.552, 7.61, 20.236], [-3.288, 8.703, 20.244], [-2.202, 5.435, 20.24], [-1.106, 2.164, 20.238], [-4.372, 11.971, 20.25], [-5.468, 4.346, 20.244], [-0.021, 9.794, 20.25], [-1.113, 7.606, 21.804], [-0.011, 4.338, 21.807], [-5.457, 9.782, 21.808], [-4.382, 6.524, 21.814], [-3.294, 3.258, 21.805], [2.167, 8.702, 21.8], [-7.635, 5.441, 21.811], [-2.198, 10.884, 21.819]]}, "structure_relaxed_in_r2scan": {"lattice_angstrom": [[4.358, 8.716, 0.0], [-8.716, 4.358, 0.0], [0.403, -2.295, 40.502]], "species": ["Ta", "Ta", "Ta", "Ta", "Ta", "Ta", "Ta", "Ta", "Ta", "Ta", "Ta", "Ta", "Ta", "Ta", "Ta", "Ta", "Ta", "Ta", "Ta", "Ta", "Ta", "Ta", "Ta", "Ta", "Ga", "Ga", "Ga", "Sb", "Sb", "Sb", "Sb", "Sb", "Al", "Al", "Al", "Al", "Al", "Sb", "Sb", "Sb", "Sb", "Sb", "Ga", "Ga", "Ga", "Ga", "Ga", "Sb", "Sb", "Sb", "Sb", "Sb", "Al", "Al", "Al", "Al", "Al", "Sb", "Sb", "Sb", "Sb", "Sb", "Ga", "Ga", "Ga", "Ga", "Ga", "Sb", "Sb", "Sb", "Sb", "Sb", "Al", "Al", "Al", "Al", "Al", "Sb", "Sb", "Sb", "Sb", "Sb", "Ga", "Ga", "Ga", "Ga", "Ga", "Sb", "Sb", "Sb", "Sb", "Sb", "Al", "Al", "Al", "Al", "Al", "Sb", "Sb", "Sb", "Sb", "Sb", "Ga", "Ga", "Ga", "Al", "Sb", "Sb", "Sb", "Sb", "Sb", "Ga", "Ga", "Ga", "Ta", "Ta", "Ta", "Ta", "Ta", "Ta", "Ta", "Ta", "Ta", "Ta", "Ta", "Ta", "Ta", "Ta", "Ta", "Ta", "Ta", "Ta", "Ta", "Ta", "Ta", "Ta", "Ta", "Ta", "Ta", "Ta", "Ta", "Ta", "Ta", "Ta", "Ta", "Ta", "Ta", "Ta", "Ta", "Ta", "Ta", "Ta", "Ta", "Ta", "Ta", "Ta", "Ta", "Ta", "Ta", "Ta", "Ta", "Ta"], "cartesian_positions_angstrom": [[-1.506, 4.474, -17.146], [-2.628, 7.714, -17.154], [0.689, 8.809, -17.164], [-4.801, 3.365, -17.158], [-3.675, 11.0, -17.115], [1.777, 5.57, -17.094], [-5.893, 6.661, -17.122], [-0.394, 1.215, -17.14], [-2.591, 2.306, -15.612], [-3.727, 5.533, -15.594], [-1.515, 9.851, -15.593], [-0.425, 6.628, -15.58], [2.907, 7.748, -15.552], [0.673, 3.456, -15.534], [-6.959, 4.471, -15.541], [-4.786, 8.838, -15.525], [-0.372, 1.323, -14.108], [-4.841, 3.26, -14.123], [0.72, 8.776, -14.152], [-2.654, 7.633, -14.107], [-1.546, 4.512, -14.021], [-3.57, 10.967, -14.016], [-5.955, 6.694, -13.977], [1.819, 5.701, -13.895], [-1.401, 9.61, -12.732], [-6.968, 4.459, -12.68], [-0.466, 6.782, -12.737], [-3.91, 5.403, -12.638], [-2.702, 2.212, -12.635], [3.085, 7.949, -12.546], [0.623, 3.604, -12.47], [-4.687, 8.812, -12.472], [-2.234, 11.251, -10.951], [-6.549, 6.197, -10.867], [2.113, 6.081, -10.918], [-2.087, 5.681, -10.614], [-2.18, 3.104, -10.19], [-4.379, 10.836, -9.31], [-4.336, 6.548, -9.266], [0.067, 6.528, -9.242], [-0.148, 11.003, -9.191], [0.052, 2.082, -9.17], [-4.39, 4.429, -7.648], [-4.345, 8.714, -7.698], [-0.019, -0.104, -7.678], [0.037, 4.321, -7.678], [-0.006, 8.767, -7.71], [-6.537, 4.358, -6.152], [2.179, 4.358, -6.152], [2.179, 8.716, -6.152], [-2.179, 4.358, -6.152], [-2.179, 8.716, -6.152], [-2.179, 10.896, -4.608], [-6.537, 6.537, -4.608], [2.179, 6.537, -4.608], [-2.179, 2.179, -4.608], [-2.179, 6.537, -4.608], [-4.358, 2.179, -3.064], [-4.358, 6.537, -3.064], [-4.358, 10.896, -3.064], [0.0, 2.179, -3.064], [0.0, 6.537, -3.064], [-4.358, 4.358, -1.532], [-4.358, 8.716, -1.532], [0.0, 0.0, -1.532], [0.0, 4.358, -1.532], [0.0, 8.716, -1.532], [-6.537, 4.358, 0.0], [2.179, 4.358, 0.0], [2.179, 8.716, 0.0], [-2.179, 4.358, 0.0], [-2.179, 8.716, 0.0], [-2.179, 10.896, 1.544], [-6.537, 6.537, 1.544], [2.179, 6.537, 1.544], [-2.179, 2.179, 1.544], [-2.179, 6.537, 1.544], [-4.358, 2.179, 3.088], [-4.358, 6.537, 3.088], [-4.358, 10.896, 3.088], [0.0, 2.179, 3.088], [0.0, 6.537, 3.088], [-4.358, 4.358, 4.62], [-4.358, 8.716, 4.62], [0.0, 0.0, 4.62], [0.0, 4.358, 4.62], [0.0, 8.716, 4.62], [-6.537, 4.358, 6.152], [2.179, 4.358, 6.152], [2.179, 8.716, 6.152], [-2.179, 4.358, 6.152], [-2.179, 8.716, 6.152], [-2.299, 10.903, 7.709], [-6.434, 6.512, 7.784], [2.337, 6.527, 7.662], [-2.239, 2.155, 7.612], [-2.212, 6.604, 7.776], [0.117, 6.565, 9.097], [-0.047, 10.821, 9.172], [-0.057, 2.137, 9.102], [-4.379, 10.709, 9.407], [-4.332, 6.702, 9.555], [-3.195, 4.326, 10.024], [-0.683, 4.377, 10.354], [3.776, 8.695, 10.59], [0.472, 8.673, 10.723], [-5.574, 9.814, 12.451], [-2.196, 10.886, 12.436], [-7.508, 5.536, 12.461], [-1.31, 7.504, 12.478], [-3.193, 3.184, 12.554], [2.183, 8.707, 12.612], [-4.389, 6.595, 12.481], [-0.025, 4.34, 12.707], [-0.036, 9.74, 13.939], [-4.376, 11.992, 13.948], [-5.411, 4.328, 13.962], [-3.353, 8.764, 14.001], [1.031, 6.54, 14.031], [-6.543, 7.655, 14.032], [-2.224, 5.404, 14.074], [-1.06, 2.153, 14.057], [2.162, 8.703, 15.457], [-2.197, 10.898, 15.495], [-0.014, 4.35, 15.519], [-4.386, 6.536, 15.458], [-1.133, 7.63, 15.498], [-7.618, 5.425, 15.49], [-5.482, 9.823, 15.516], [-3.298, 3.233, 15.54], [-1.097, 2.155, 17.084], [1.061, 6.538, 17.074], [-0.031, 9.787, 17.071], [-4.369, 11.989, 17.064], [-3.299, 8.719, 17.067], [-6.548, 7.613, 17.078], [-5.469, 4.346, 17.07], [-2.205, 5.443, 17.085], [-5.463, 9.796, 18.675], [-4.387, 6.534, 18.636], [-1.117, 7.619, 18.672], [-0.014, 4.348, 18.672], [-7.635, 5.432, 18.67], [-2.202, 10.891, 18.667], [-3.295, 3.249, 18.676], [2.159, 8.707, 18.65], [1.074, 6.525, 20.228], [-6.544, 7.614, 20.214], [-3.302, 8.703, 20.225], [-2.207, 5.438, 20.222], [-1.105, 2.164, 20.223], [-4.371, 11.974, 20.239], [-5.474, 4.355, 20.224], [-0.022, 9.798, 20.232], [-1.118, 7.609, 21.775], [-0.007, 4.339, 21.794], [-5.454, 9.784, 21.786], [-4.402, 6.533, 21.823], [-3.298, 3.262, 21.772], [2.171, 8.713, 21.784], [-7.628, 5.46, 21.8], [-2.198, 10.89, 21.786]]}}, {"contact_face": "(211)", "contact_strains_percent": [1.5, -6.8], "area_angstrom2": 76.0, "formula": "Al17Ga17Sb30Ta54", "electron_barrier_eV": 0.4, "hole_barrier_eV": 0.45, "interface_energy_J_per_m2": 0.69, "rough_electron_barriers_at_the_semiconductors_upper_and_lower_faces_from_the_field_in_its_middle_eV": [0.33, 0.48], "depth_of_the_deepest_atom_whose_bonding_differs_from_the_bulks_angstrom": 4.6, "k_mesh": [4, 4, 1], "largest_force_eV_per_angstrom": 0.051, "relaxation_settled": true, "thickest_mixed_layer_angstrom": 0.0, "contact_atoms": 54, "contact_atoms_over_3.6_angstrom_from_the_semiconductors": 30, "structure_from_the_learned_potential": {"lattice_angstrom": [[8.716, 0.0, 0.0], [0.0, 8.716, 0.0], [-3.442, 4.343, 35.288]], "species": ["Ta", "Ta", "Ta", "Ta", "Ta", "Ta", "Ta", "Ta", "Ta", "Ta", "Ta", "Ta", "Ta", "Ta", "Ta", "Ta", "Ta", "Ta", "Al", "Al", "Al", "Al", "Sb", "Sb", "Sb", "Ga", "Ga", "Sb", "Ga", "Ga", "Ga", "Ga", "Sb", "Sb", "Sb", "Sb", "Al", "Al", "Al", "Al", "Sb", "Sb", "Sb", "Sb", "Ga", "Ga", "Ga", "Ga", "Sb", "Sb", "Sb", "Sb", "Al", "Al", "Al", "Al", "Sb", "Sb", "Sb", "Sb", "Ga", "Ga", "Ga", "Ga", "Sb", "Sb", "Sb", "Sb", "Al", "Al", "Al", "Al", "Sb", "Sb", "Sb", "Sb", "Sb", "Sb", "Al", "Ga", "Ga", "Ga", "Ta", "Ta", "Ta", "Ta", "Ta", "Ta", "Ta", "Ta", "Ta", "Ta", "Ta", "Ta", "Ta", "Ta", "Ta", "Ta", "Ta", "Ta", "Ta", "Ta", "Ta", "Ta", "Ta", "Ta", "Ta", "Ta", "Ta", "Ta", "Ta", "Ta", "Ta", "Ta", "Ta", "Ta", "Ta", "Ta"], "cartesian_positions_angstrom": [[5.6, 6.53, -14.664], [8.496, 2.172, -14.676], [8.498, 6.531, -14.675], [2.686, 2.173, -14.661], [5.593, 2.173, -14.66], [2.687, 6.531, -14.661], [1.677, 4.35, -13.355], [4.59, 8.703, -13.348], [1.677, -0.002, -13.355], [4.59, 4.359, -13.345], [7.484, 4.346, -13.345], [7.485, -0.001, -13.344], [0.688, 6.534, -11.896], [3.617, 2.174, -11.857], [0.665, 2.175, -11.853], [3.633, 6.534, -11.804], [6.536, 6.533, -11.76], [6.521, 2.175, -11.756], [5.168, 0.026, -10.752], [5.167, 4.324, -10.746], [8.057, 4.389, -10.75], [8.056, 8.683, -10.746], [2.207, 4.358, -10.501], [2.206, 8.718, -10.5], [7.948, 2.179, -9.068], [8.009, 6.532, -9.202], [5.033, 2.171, -9.187], [5.085, 6.536, -9.049], [-0.058, -0.21, -7.727], [-0.056, 4.569, -7.722], [4.415, 0.206, -7.697], [4.416, 4.145, -7.704], [6.537, 8.716, -6.152], [6.537, 4.358, -6.152], [2.179, 0.0, -6.152], [2.179, 4.358, -6.152], [6.537, 6.537, -4.608], [6.537, 2.179, -4.608], [2.179, 6.537, -4.608], [2.179, 2.179, -4.608], [8.716, 6.537, -3.064], [0.0, 2.179, -3.064], [4.358, 6.537, -3.064], [4.358, 2.179, -3.064], [0.0, 0.0, -1.532], [0.0, 4.358, -1.532], [4.358, 0.0, -1.532], [4.358, 4.358, -1.532], [6.537, 8.716, 0.0], [6.537, 4.358, 0.0], [2.179, 0.0, 0.0], [2.179, 4.358, 0.0], [6.537, 6.537, 1.544], [6.537, 2.179, 1.544], [2.179, 6.537, 1.544], [2.179, 2.179, 1.544], [8.716, 6.537, 3.088], [0.0, 2.179, 3.088], [4.358, 6.537, 3.088], [4.358, 2.179, 3.088], [0.0, 0.0, 4.62], [0.0, 4.358, 4.62], [4.358, 0.0, 4.62], [4.358, 4.358, 4.62], [6.537, 8.716, 6.152], [6.537, 4.358, 6.152], [2.179, 0.0, 6.152], [2.179, 4.358, 6.152], [6.544, 6.535, 7.71], [6.541, 2.184, 7.71], [2.177, 6.536, 7.664], [2.174, 2.179, 7.665], [4.284, 6.555, 9.258], [4.28, 2.13, 9.26], [0.088, 6.484, 9.286], [0.084, 2.187, 9.286], [6.545, 8.695, 10.923], [6.541, 4.336, 10.924], [3.564, 8.691, 10.96], [0.832, 8.692, 10.969], [3.504, 4.336, 10.981], [0.776, 4.339, 11.032], [5.144, 6.507, 12.135], [5.144, 2.16, 12.135], [2.271, 2.168, 12.146], [8.133, 2.171, 12.16], [2.271, 6.499, 12.147], [8.132, 6.502, 12.161], [4.196, 4.333, 13.597], [4.203, 8.692, 13.603], [1.292, 8.692, 13.627], [1.271, 4.332, 13.658], [7.124, 8.692, 13.689], [7.112, 4.333, 13.691], [3.198, 6.51, 14.943], [3.198, 2.157, 14.944], [6.098, 6.513, 14.961], [6.097, 2.154, 14.962], [0.296, 6.52, 14.984], [0.296, 2.145, 14.986], [5.142, 8.692, 16.391], [5.14, 4.334, 16.388], [2.24, 8.692, 16.388], [2.237, 4.334, 16.396], [8.051, 8.691, 16.412], [8.051, 4.334, 16.412], [4.125, 6.515, 17.784], [4.125, 2.155, 17.786], [1.223, 6.515, 17.798], [1.223, 2.154, 17.799], [7.029, 6.514, 17.795], [7.03, 2.155, 17.794], [3.108, 4.336, 19.183], [3.107, 8.692, 19.183], [0.205, 4.335, 19.191], [0.205, 8.693, 19.193], [6.013, 4.335, 19.185], [6.012, 8.694, 19.186]]}, "structure_relaxed_in_r2scan": {"lattice_angstrom": [[8.716, 0.0, 0.0], [0.0, 8.716, 0.0], [-3.386, 4.338, 35.278]], "species": ["Ta", "Ta", "Ta", "Ta", "Ta", "Ta", "Ta", "Ta", "Ta", "Ta", "Ta", "Ta", "Ta", "Ta", "Ta", "Ta", "Ta", "Ta", "Al", "Al", "Al", "Al", "Sb", "Sb", "Sb", "Ga", "Ga", "Sb", "Ga", "Ga", "Ga", "Ga", "Sb", "Sb", "Sb", "Sb", "Al", "Al", "Al", "Al", "Sb", "Sb", "Sb", "Sb", "Ga", "Ga", "Ga", "Ga", "Sb", "Sb", "Sb", "Sb", "Al", "Al", "Al", "Al", "Sb", "Sb", "Sb", "Sb", "Ga", "Ga", "Ga", "Ga", "Sb", "Sb", "Sb", "Sb", "Al", "Al", "Al", "Al", "Sb", "Sb", "Sb", "Sb", "Sb", "Sb", "Al", "Ga", "Ga", "Ga", "Ta", "Ta", "Ta", "Ta", "Ta", "Ta", "Ta", "Ta", "Ta", "Ta", "Ta", "Ta", "Ta", "Ta", "Ta", "Ta", "Ta", "Ta", "Ta", "Ta", "Ta", "Ta", "Ta", "Ta", "Ta", "Ta", "Ta", "Ta", "Ta", "Ta", "Ta", "Ta", "Ta", "Ta", "Ta", "Ta"], "cartesian_positions_angstrom": [[5.574, 6.534, -14.699], [8.457, 2.176, -14.682], [8.467, 6.536, -14.685], [2.64, 2.176, -14.695], [5.561, 2.178, -14.71], [2.638, 6.536, -14.693], [1.651, 4.354, -13.362], [4.555, 8.707, -13.39], [1.65, -0.0, -13.361], [4.552, 4.362, -13.386], [7.455, 4.351, -13.34], [7.453, 0.002, -13.338], [0.704, 6.536, -11.916], [3.66, 2.175, -11.89], [0.676, 2.177, -11.886], [3.672, 6.537, -11.853], [6.559, 6.535, -11.794], [6.548, 2.178, -11.785], [5.234, 0.024, -10.826], [5.231, 4.331, -10.821], [8.139, 4.391, -10.764], [8.137, 8.68, -10.762], [2.246, 4.354, -10.518], [2.243, 8.716, -10.514], [7.953, 2.178, -9.065], [7.969, 6.536, -9.208], [5.063, 2.177, -9.223], [5.061, 6.538, -9.082], [-0.059, -0.234, -7.727], [-0.059, 4.592, -7.726], [4.42, 0.23, -7.729], [4.421, 4.127, -7.73], [6.537, 8.716, -6.152], [6.537, 4.358, -6.152], [2.179, 0.0, -6.152], [2.179, 4.358, -6.152], [6.537, 6.537, -4.608], [6.537, 2.179, -4.608], [2.179, 6.537, -4.608], [2.179, 2.179, -4.608], [8.716, 6.537, -3.064], [0.0, 2.179, -3.064], [4.358, 6.537, -3.064], [4.358, 2.179, -3.064], [0.0, 0.0, -1.532], [0.0, 4.358, -1.532], [4.358, 0.0, -1.532], [4.358, 4.358, -1.532], [6.537, 8.716, 0.0], [6.537, 4.358, 0.0], [2.179, 0.0, 0.0], [2.179, 4.358, 0.0], [6.537, 6.537, 1.544], [6.537, 2.179, 1.544], [2.179, 6.537, 1.544], [2.179, 2.179, 1.544], [8.716, 6.537, 3.088], [0.0, 2.179, 3.088], [4.358, 6.537, 3.088], [4.358, 2.179, 3.088], [0.0, 0.0, 4.62], [0.0, 4.358, 4.62], [4.358, 0.0, 4.62], [4.358, 4.358, 4.62], [6.537, 8.716, 6.152], [6.537, 4.358, 6.152], [2.179, 0.0, 6.152], [2.179, 4.358, 6.152], [6.492, 6.538, 7.732], [6.491, 2.181, 7.732], [2.114, 6.534, 7.692], [2.112, 2.18, 7.691], [4.228, 6.524, 9.302], [4.226, 2.166, 9.302], [-0.005, 6.554, 9.295], [-0.006, 2.155, 9.295], [6.549, 8.695, 10.959], [6.587, 4.338, 10.922], [3.612, 8.698, 10.964], [0.967, 8.699, 10.963], [3.56, 4.338, 11.003], [0.918, 4.338, 10.984], [5.193, 6.501, 12.181], [5.192, 2.172, 12.178], [2.354, 2.163, 12.251], [8.216, 2.151, 12.179], [2.352, 6.506, 12.248], [8.216, 6.521, 12.178], [4.263, 4.334, 13.628], [4.27, 8.695, 13.606], [1.356, 8.692, 13.638], [1.338, 4.335, 13.653], [7.184, 8.695, 13.706], [7.182, 4.334, 13.691], [3.255, 6.515, 14.956], [3.257, 2.155, 14.961], [6.167, 6.512, 14.988], [6.171, 2.158, 14.995], [0.361, 6.519, 14.968], [0.365, 2.15, 14.972], [5.172, 8.693, 16.418], [5.168, 4.335, 16.424], [2.253, 8.693, 16.403], [2.252, 4.335, 16.409], [8.071, 8.694, 16.415], [8.071, 4.334, 16.409], [4.159, 6.515, 17.785], [4.167, 2.154, 17.793], [1.254, 6.513, 17.772], [1.258, 2.154, 17.782], [7.067, 6.514, 17.772], [7.072, 2.155, 17.782], [3.16, 4.336, 19.152], [3.165, 8.692, 19.151], [0.248, 4.334, 19.135], [0.245, 8.693, 19.135], [6.067, 4.337, 19.162], [6.067, 8.691, 19.162]]}}, {"contact_face": "(110)", "contact_strains_percent": [4.3, -1.7], "area_angstrom2": 95.0, "formula": "Al25Ga22Sb45Ta74", "electron_barrier_eV": 0.41, "hole_barrier_eV": 0.44, "interface_energy_J_per_m2": 0.91, "k_mesh": [4, 4, 1], "largest_force_eV_per_angstrom": 0.091, "relaxation_settled": true, "thickest_mixed_layer_angstrom": 0.2, "contact_atoms": 74, "contact_atoms_over_3.6_angstrom_from_the_semiconductors": 48, "structure_from_the_learned_potential": {"lattice_angstrom": [[4.358, 8.716, 0.0], [-8.716, 4.358, 0.0], [-2.096, -4.202, 40.791]], "species": ["Ta", "Ta", "Ta", "Ta", "Ta", "Ta", "Ta", "Ta", "Ta", "Ta", "Ta", "Ta", "Ta", "Ta", "Ta", "Ta", "Ta", "Ta", "Ta", "Ta", "Ta", "Ta", "Ta", "Ta", "Ta", "Al", "Al", "Al", "Al", "Sb", "Sb", "Al", "Sb", "Ta", "Sb", "Sb", "Sb", "Sb", "Sb", "Sb", "Sb", "Ga", "Ga", "Ga", "Ga", "Ga", "Sb", "Sb", "Sb", "Sb", "Sb", "Al", "Al", "Al", "Al", "Al", "Sb", "Sb", "Sb", "Sb", "Sb", "Ga", "Ga", "Ga", "Ga", "Ga", "Sb", "Sb", "Sb", "Sb", "Sb", "Al", "Al", "Al", "Al", "Al", "Sb", "Sb", "Sb", "Sb", "Sb", "Ga", "Ga", "Ga", "Ga", "Ga", "Sb", "Sb", "Sb", "Sb", "Sb", "Al", "Al", "Al", "Al", "Al", "Sb", "Sb", "Sb", "Sb", "Sb", "Ga", "Ga", "Ga", "Ga", "Ga", "Sb", "Sb", "Sb", "Sb", "Sb", "Ga", "Al", "Ga", "Al", "Al", "Al", "Al", "Ta", "Ta", "Ta", "Ta", "Ta", "Ta", "Ta", "Ta", "Ta", "Ta", "Ta", "Ta", "Ta", "Ta", "Ta", "Ta", "Ta", "Ta", "Ta", "Ta", "Ta", "Ta", "Ta", "Ta", "Ta", "Ta", "Ta", "Ta", "Ta", "Ta", "Ta", "Ta", "Ta", "Ta", "Ta", "Ta", "Ta", "Ta", "Ta", "Ta", "Ta", "Ta", "Ta", "Ta", "Ta", "Ta", "Ta", "Ta"], "cartesian_positions_angstrom": [[0.637, 10.143, -16.3], [-1.922, 8.725, -16.289], [1.026, 7.236, -16.274], [-4.084, 4.336, -16.243], [-4.431, 7.243, -16.242], [-4.829, 10.158, -16.229], [1.356, 4.334, -16.215], [-2.301, 11.638, -16.218], [-1.546, 5.803, -16.208], [3.569, 8.702, -16.198], [-1.171, 2.889, -16.197], [-6.989, 5.818, -16.186], [-0.462, 7.955, -14.073], [-0.85, 10.877, -14.022], [2.073, 9.426, -13.997], [-5.816, 8.024, -13.96], [-3.376, 9.449, -13.962], [-2.714, 3.534, -13.92], [-5.521, 5.049, -13.912], [2.36, 6.499, -13.904], [-0.102, 5.027, -13.869], [-3.014, 6.471, -13.872], [0.381, 2.143, -13.86], [-3.815, 12.278, -13.779], [0.32, 9.885, -11.809], [-1.473, 2.354, -11.787], [-4.902, 9.921, -11.774], [-4.774, 6.759, -11.737], [0.545, 6.86, -11.726], [-2.068, 8.315, -11.704], [-1.839, 5.108, -11.613], [-2.32, 11.088, -11.612], [1.437, 4.055, -11.561], [-4.315, 3.936, -11.564], [2.863, 8.236, -11.509], [-7.084, 5.103, -11.474], [-4.027, 10.747, -9.315], [-3.877, 6.582, -9.187], [-0.357, 6.593, -9.152], [-3.705, 2.232, -9.156], [-0.722, 2.228, -9.146], [-4.347, 4.431, -7.693], [-4.341, 8.712, -7.686], [-0.037, -0.064, -7.796], [-0.019, 4.389, -7.707], [0.003, 8.744, -7.675], [-6.537, 4.358, -6.152], [2.179, 4.358, -6.152], [2.179, 8.716, -6.152], [-2.179, 4.358, -6.152], [-2.179, 8.716, -6.152], [-2.179, 10.896, -4.608], [-6.537, 6.537, -4.608], [2.179, 6.537, -4.608], [-2.179, 2.179, -4.608], [-2.179, 6.537, -4.608], [-4.358, 2.179, -3.064], [-4.358, 6.537, -3.064], [-4.358, 10.896, -3.064], [0.0, 2.179, -3.064], [0.0, 6.537, -3.064], [-4.358, 4.358, -1.532], [-4.358, 8.716, -1.532], [0.0, 0.0, -1.532], [0.0, 4.358, -1.532], [0.0, 8.716, -1.532], [-6.537, 4.358, 0.0], [2.179, 4.358, 0.0], [2.179, 8.716, 0.0], [-2.179, 4.358, 0.0], [-2.179, 8.716, 0.0], [-2.179, 10.896, 1.544], [-6.537, 6.537, 1.544], [2.179, 6.537, 1.544], [-2.179, 2.179, 1.544], [-2.179, 6.537, 1.544], [-4.358, 2.179, 3.088], [-4.358, 6.537, 3.088], [-4.358, 10.896, 3.088], [0.0, 2.179, 3.088], [0.0, 6.537, 3.088], [-4.358, 4.358, 4.62], [-4.358, 8.716, 4.62], [0.0, 0.0, 4.62], [0.0, 4.358, 4.62], [0.0, 8.716, 4.62], [-6.537, 4.358, 6.152], [2.179, 4.358, 6.152], [2.179, 8.716, 6.152], [-2.179, 4.358, 6.152], [-2.179, 8.716, 6.152], [-2.199, 10.893, 7.734], [-6.542, 6.523, 7.707], [2.216, 6.532, 7.633], [-2.204, 2.194, 7.686], [-2.144, 6.546, 7.682], [0.078, 6.566, 9.18], [-4.322, 6.478, 9.225], [-4.423, 10.937, 9.266], [0.01, 10.849, 9.279], [-0.041, 2.122, 9.264], [-0.025, 4.381, 10.678], [-4.393, 8.686, 10.726], [0.621, 8.659, 10.786], [-4.456, 4.321, 10.877], [3.699, 8.722, 10.889], [-6.358, 7.434, 12.704], [-1.322, 10.462, 12.806], [-2.677, 3.081, 12.814], [2.303, 6.184, 12.913], [-2.873, 6.408, 12.928], [-5.721, 4.676, 13.027], [2.032, 9.006, 13.03], [-3.703, 9.156, 13.053], [-0.427, 7.82, 13.108], [0.004, 1.735, 13.116], [-0.284, 4.696, 13.12], [-3.912, 12.162, 13.146], [0.658, 10.273, 15.144], [-4.419, 7.405, 15.172], [-3.93, 4.51, 15.199], [-6.924, 5.922, 15.231], [1.475, 4.477, 15.235], [-1.894, 8.848, 15.235], [-2.165, 11.797, 15.251], [1.123, 7.423, 15.276], [-4.732, 10.372, 15.277], [-1.109, 3.065, 15.278], [-1.381, 6.003, 15.3], [3.606, 8.92, 15.352], [-5.437, 5.234, 17.515], [-2.921, 6.7, 17.52], [-0.718, 11.043, 17.522], [-5.803, 8.142, 17.531], [-2.552, 3.808, 17.529], [-3.264, 9.601, 17.551], [-0.38, 8.147, 17.556], [2.146, 9.623, 17.567], [0.373, 2.334, 17.566], [2.551, 6.701, 17.578], [0.012, 5.236, 17.574], [-3.616, 12.503, 17.584], [-1.093, 3.069, 19.88], [1.092, 7.422, 19.9], [-1.454, 5.977, 19.886], [-3.992, 4.522, 19.869], [0.717, 10.327, 19.882], [-1.823, 8.872, 19.894], [-4.362, 7.423, 19.874], [-6.893, 5.961, 19.879], [-2.165, 11.777, 19.888], [-4.712, 10.332, 19.897], [1.464, 4.51, 19.886], [3.633, 8.88, 19.901], [-2.54, 3.787, 22.2], [-0.358, 8.137, 22.23], [-2.916, 6.702, 22.207], [-5.454, 5.241, 22.21], [-0.726, 11.043, 22.225], [-3.28, 9.604, 22.236], [-5.816, 8.145, 22.227], [0.364, 2.327, 22.214], [-3.631, 12.505, 22.224], [2.551, 6.693, 22.239], [0.021, 5.236, 22.215], [2.172, 9.591, 22.235]]}, "structure_relaxed_in_r2scan": {"lattice_angstrom": [[4.358, 8.716, 0.0], [-8.716, 4.358, 0.0], [-2.126, -4.203, 40.763]], "species": ["Ta", "Ta", "Ta", "Ta", "Ta", "Ta", "Ta", "Ta", "Ta", "Ta", "Ta", "Ta", "Ta", "Ta", "Ta", "Ta", "Ta", "Ta", "Ta", "Ta", "Ta", "Ta", "Ta", "Ta", "Ta", "Al", "Al", "Al", "Al", "Sb", "Sb", "Al", "Sb", "Ta", "Sb", "Sb", "Sb", "Sb", "Sb", "Sb", "Sb", "Ga", "Ga", "Ga", "Ga", "Ga", "Sb", "Sb", "Sb", "Sb", "Sb", "Al", "Al", "Al", "Al", "Al", "Sb", "Sb", "Sb", "Sb", "Sb", "Ga", "Ga", "Ga", "Ga", "Ga", "Sb", "Sb", "Sb", "Sb", "Sb", "Al", "Al", "Al", "Al", "Al", "Sb", "Sb", "Sb", "Sb", "Sb", "Ga", "Ga", "Ga", "Ga", "Ga", "Sb", "Sb", "Sb", "Sb", "Sb", "Al", "Al", "Al", "Al", "Al", "Sb", "Sb", "Sb", "Sb", "Sb", "Ga", "Ga", "Ga", "Ga", "Ga", "Sb", "Sb", "Sb", "Sb", "Sb", "Ga", "Al", "Ga", "Al", "Al", "Al", "Al", "Ta", "Ta", "Ta", "Ta", "Ta", "Ta", "Ta", "Ta", "Ta", "Ta", "Ta", "Ta", "Ta", "Ta", "Ta", "Ta", "Ta", "Ta", "Ta", "Ta", "Ta", "Ta", "Ta", "Ta", "Ta", "Ta", "Ta", "Ta", "Ta", "Ta", "Ta", "Ta", "Ta", "Ta", "Ta", "Ta", "Ta", "Ta", "Ta", "Ta", "Ta", "Ta", "Ta", "Ta", "Ta", "Ta", "Ta", "Ta"], "cartesian_positions_angstrom": [[0.665, 10.134, -16.315], [-1.903, 8.722, -16.315], [1.067, 7.234, -16.283], [-4.043, 4.349, -16.272], [-4.404, 7.271, -16.261], [-4.798, 10.171, -16.238], [1.4, 4.338, -16.232], [-2.268, 11.644, -16.25], [-1.506, 5.802, -16.219], [3.609, 8.717, -16.231], [-1.13, 2.896, -16.221], [-6.95, 5.815, -16.216], [-0.43, 7.975, -14.131], [-0.838, 10.897, -14.057], [2.12, 9.415, -14.011], [-5.766, 8.003, -13.98], [-3.37, 9.492, -14.008], [-2.665, 3.51, -13.948], [-5.494, 5.052, -13.924], [2.408, 6.486, -13.917], [-0.096, 5.014, -13.903], [-2.991, 6.471, -13.921], [0.4, 2.136, -13.924], [-3.796, 12.297, -13.816], [0.356, 9.95, -11.887], [-1.344, 2.325, -11.806], [-4.807, 9.969, -11.726], [-4.683, 6.762, -11.714], [0.508, 6.863, -11.73], [-2.076, 8.357, -11.768], [-1.815, 5.066, -11.682], [-2.267, 11.124, -11.655], [1.496, 4.113, -11.596], [-4.283, 3.952, -11.559], [2.848, 8.211, -11.499], [-7.068, 5.143, -11.494], [-3.866, 10.753, -9.278], [-3.744, 6.522, -9.115], [-0.541, 6.602, -9.131], [-3.752, 2.199, -9.166], [-0.798, 2.201, -9.129], [-4.35, 4.363, -7.673], [-4.34, 8.7, -7.688], [-0.038, -0.09, -7.812], [-0.043, 4.369, -7.707], [-0.017, 8.76, -7.648], [-6.537, 4.358, -6.152], [2.179, 4.358, -6.152], [2.179, 8.716, -6.152], [-2.179, 4.358, -6.152], [-2.179, 8.716, -6.152], [-2.179, 10.896, -4.608], [-6.537, 6.537, -4.608], [2.179, 6.537, -4.608], [-2.179, 2.179, -4.608], [-2.179, 6.537, -4.608], [-4.358, 2.179, -3.064], [-4.358, 6.537, -3.064], [-4.358, 10.896, -3.064], [0.0, 2.179, -3.064], [0.0, 6.537, -3.064], [-4.358, 4.358, -1.532], [-4.358, 8.716, -1.532], [0.0, 0.0, -1.532], [0.0, 4.358, -1.532], [0.0, 8.716, -1.532], [-6.537, 4.358, 0.0], [2.179, 4.358, 0.0], [2.179, 8.716, 0.0], [-2.179, 4.358, 0.0], [-2.179, 8.716, 0.0], [-2.179, 10.896, 1.544], [-6.537, 6.537, 1.544], [2.179, 6.537, 1.544], [-2.179, 2.179, 1.544], [-2.179, 6.537, 1.544], [-4.358, 2.179, 3.088], [-4.358, 6.537, 3.088], [-4.358, 10.896, 3.088], [0.0, 2.179, 3.088], [0.0, 6.537, 3.088], [-4.358, 4.358, 4.62], [-4.358, 8.716, 4.62], [0.0, 0.0, 4.62], [0.0, 4.358, 4.62], [0.0, 8.716, 4.62], [-6.537, 4.358, 6.152], [2.179, 4.358, 6.152], [2.179, 8.716, 6.152], [-2.179, 4.358, 6.152], [-2.179, 8.716, 6.152], [-2.168, 10.892, 7.723], [-6.546, 6.531, 7.725], [2.202, 6.525, 7.62], [-2.205, 2.198, 7.694], [-2.157, 6.547, 7.682], [0.074, 6.572, 9.164], [-4.322, 6.528, 9.26], [-4.414, 10.956, 9.21], [0.016, 10.84, 9.301], [-0.056, 2.126, 9.29], [-0.083, 4.397, 10.656], [-4.271, 8.771, 10.706], [0.675, 8.633, 10.789], [-4.64, 4.344, 10.826], [3.668, 8.679, 10.853], [-6.366, 7.398, 12.765], [-1.306, 10.412, 12.843], [-2.697, 3.056, 12.841], [2.277, 6.18, 12.968], [-2.862, 6.412, 12.991], [-5.758, 4.637, 13.037], [2.037, 8.997, 13.055], [-3.724, 9.122, 13.067], [-0.387, 7.786, 13.082], [-0.034, 1.774, 13.147], [-0.273, 4.673, 13.107], [-3.907, 12.204, 13.138], [0.654, 10.271, 15.2], [-4.434, 7.395, 15.217], [-3.944, 4.494, 15.216], [-6.917, 5.902, 15.263], [1.472, 4.464, 15.271], [-1.872, 8.822, 15.24], [-2.171, 11.767, 15.275], [1.124, 7.438, 15.319], [-4.724, 10.348, 15.303], [-1.101, 3.08, 15.346], [-1.357, 5.971, 15.335], [3.609, 8.906, 15.382], [-5.432, 5.231, 17.516], [-2.904, 6.705, 17.549], [-0.72, 11.049, 17.538], [-5.789, 8.142, 17.551], [-2.542, 3.815, 17.551], [-3.259, 9.599, 17.561], [-0.375, 8.146, 17.573], [2.151, 9.619, 17.584], [0.38, 2.334, 17.593], [2.559, 6.704, 17.599], [0.02, 5.249, 17.591], [-3.61, 12.496, 17.598], [-1.089, 3.064, 19.878], [1.091, 7.434, 19.894], [-1.445, 5.988, 19.882], [-3.996, 4.527, 19.854], [0.72, 10.333, 19.872], [-1.812, 8.88, 19.88], [-4.349, 7.42, 19.873], [-6.891, 5.966, 19.874], [-2.152, 11.781, 19.878], [-4.696, 10.331, 19.89], [1.46, 4.516, 19.88], [3.635, 8.884, 19.898], [-2.531, 3.796, 22.183], [-0.355, 8.135, 22.204], [-2.906, 6.711, 22.192], [-5.45, 5.254, 22.189], [-0.717, 11.048, 22.208], [-3.273, 9.605, 22.214], [-5.812, 8.151, 22.196], [0.367, 2.335, 22.194], [-3.623, 12.512, 22.197], [2.559, 6.703, 22.222], [0.03, 5.245, 22.192], [2.172, 9.596, 22.217]]}}, {"contact_face": "(100)", "contact_strains_percent": [-1.7, -1.7], "area_angstrom2": 95.0, "formula": "Al23Ga25Sb46Ta72", "electron_barrier_eV": 0.62, "hole_barrier_eV": 0.22, "interface_energy_J_per_m2": 0.94, "k_mesh": [4, 4, 1], "largest_force_eV_per_angstrom": 0.08, "relaxation_settled": true, "thickest_mixed_layer_angstrom": 0.0, "contact_atoms": 72, "contact_atoms_over_3.6_angstrom_from_the_semiconductors": 39, "structure_from_the_learned_potential": {"lattice_angstrom": [[4.358, 8.716, 0.0], [-8.716, 4.358, 0.0], [-2.023, -1.204, 41.215]], "species": ["Ta", "Ta", "Ta", "Ta", "Ta", "Ta", "Ta", "Ta", "Ta", "Ta", "Ta", "Ta", "Ta", "Ta", "Ta", "Ta", "Ta", "Ta", "Ga", "Ga", "Ga", "Sb", "Sb", "Ga", "Sb", "Sb", "Sb", "Sb", "Al", "Al", "Al", "Al", "Al", "Sb", "Sb", "Sb", "Sb", "Sb", "Ga", "Ga", "Ga", "Ga", "Ga", "Sb", "Sb", "Sb", "Sb", "Sb", "Al", "Al", "Al", "Al", "Al", "Sb", "Sb", "Sb", "Sb", "Sb", "Ga", "Ga", "Ga", "Ga", "Ga", "Sb", "Sb", "Sb", "Sb", "Sb", "Al", "Al", "Al", "Al", "Al", "Sb", "Sb", "Sb", "Sb", "Sb", "Ga", "Ga", "Ga", "Ga", "Ga", "Sb", "Sb", "Sb", "Sb", "Sb", "Al", "Al", "Al", "Al", "Al", "Sb", "Sb", "Sb", "Sb", "Sb", "Ga", "Ga", "Ga", "Ga", "Ga", "Sb", "Sb", "Sb", "Sb", "Sb", "Ga", "Al", "Al", "Al", "Ta", "Ta", "Ta", "Ta", "Ta", "Ta", "Ta", "Ta", "Ta", "Ta", "Ta", "Ta", "Ta", "Ta", "Ta", "Ta", "Ta", "Ta", "Ta", "Ta", "Ta", "Ta", "Ta", "Ta", "Ta", "Ta", "Ta", "Ta", "Ta", "Ta", "Ta", "Ta", "Ta", "Ta", "Ta", "Ta", "Ta", "Ta", "Ta", "Ta", "Ta", "Ta", "Ta", "Ta", "Ta", "Ta", "Ta", "Ta", "Ta", "Ta", "Ta", "Ta", "Ta", "Ta"], "cartesian_positions_angstrom": [[-1.803, 6.551, -16.711], [-3.241, 3.6, -16.701], [-0.339, 9.468, -16.681], [2.577, 7.966, -16.606], [-3.239, 10.914, -16.592], [-6.176, 5.11, -16.589], [-0.323, 2.16, -16.576], [1.11, 5.1, -16.544], [-4.682, 7.982, -16.528], [-2.5, 1.407, -15.051], [-1.21, 4.393, -15.027], [-5.391, 2.992, -15.033], [0.293, 7.35, -15.004], [-2.413, 8.721, -14.992], [-3.862, 5.666, -14.977], [-6.898, 7.283, -14.896], [-5.349, 10.222, -14.869], [-8.361, 4.304, -14.818], [0.952, 5.194, -13.713], [-4.513, 7.899, -13.692], [-0.295, 9.615, -13.643], [-0.474, 2.28, -13.26], [-6.036, 5.114, -13.226], [-3.234, 3.473, -13.208], [-1.82, 6.557, -13.069], [-3.033, 10.798, -13.088], [2.387, 7.935, -13.095], [-6.272, 8.421, -11.824], [-2.251, 3.138, -10.745], [2.274, 6.556, -10.711], [-2.252, 11.75, -10.56], [-2.108, 5.743, -10.533], [-6.545, 5.743, -10.519], [-4.355, 2.185, -9.343], [-0.099, 2.183, -9.299], [-4.322, 6.477, -9.211], [0.054, 6.551, -9.218], [-4.333, 10.94, -9.125], [-4.351, 4.298, -7.684], [-4.357, 8.689, -7.686], [-0.043, 0.068, -7.664], [0.039, 4.337, -7.71], [-0.001, 8.758, -7.717], [-6.537, 4.358, -6.152], [2.179, 4.358, -6.152], [2.179, 8.716, -6.152], [-2.179, 4.358, -6.152], [-2.179, 8.716, -6.152], [-2.179, 10.896, -4.608], [-6.537, 6.537, -4.608], [2.179, 6.537, -4.608], [-2.179, 2.179, -4.608], [-2.179, 6.537, -4.608], [-4.358, 2.179, -3.064], [-4.358, 6.537, -3.064], [-4.358, 10.896, -3.064], [0.0, 2.179, -3.064], [0.0, 6.537, -3.064], [-4.358, 4.358, -1.532], [-4.358, 8.716, -1.532], [0.0, 0.0, -1.532], [0.0, 4.358, -1.532], [0.0, 8.716, -1.532], [-6.537, 4.358, 0.0], [2.179, 4.358, 0.0], [2.179, 8.716, 0.0], [-2.179, 4.358, 0.0], [-2.179, 8.716, 0.0], [-2.179, 10.896, 1.544], [-6.537, 6.537, 1.544], [2.179, 6.537, 1.544], [-2.179, 2.179, 1.544], [-2.179, 6.537, 1.544], [-4.358, 2.179, 3.088], [-4.358, 6.537, 3.088], [-4.358, 10.896, 3.088], [0.0, 2.179, 3.088], [0.0, 6.537, 3.088], [-4.358, 4.358, 4.62], [-4.358, 8.716, 4.62], [0.0, 0.0, 4.62], [0.0, 4.358, 4.62], [0.0, 8.716, 4.62], [-6.537, 4.358, 6.152], [2.179, 4.358, 6.152], [2.179, 8.716, 6.152], [-2.179, 4.358, 6.152], [-2.179, 8.716, 6.152], [-2.249, 10.907, 7.655], [-6.604, 6.549, 7.707], [2.242, 6.559, 7.699], [-2.163, 2.176, 7.754], [-2.163, 6.496, 7.648], [-4.359, 6.452, 9.138], [0.021, 6.634, 9.152], [-0.089, 10.842, 9.176], [-4.333, 10.934, 9.329], [0.004, 2.193, 9.423], [-3.352, 8.63, 10.357], [-4.989, 4.301, 10.595], [-0.823, 8.709, 10.621], [0.314, 4.535, 10.703], [-7.871, 4.347, 10.931], [-3.127, 3.073, 12.677], [2.542, 7.554, 12.707], [-4.662, 7.538, 12.728], [-1.545, 6.059, 12.743], [-2.959, 10.41, 12.881], [1.243, 4.441, 12.987], [-6.074, 4.626, 13.0], [-0.029, 1.758, 13.025], [-0.155, 8.906, 13.035], [-3.798, 5.338, 14.447], [-3.893, 12.579, 14.446], [-5.291, 9.738, 14.478], [2.038, 9.729, 14.502], [-0.974, 3.846, 14.511], [-0.864, 11.154, 14.544], [-2.405, 8.174, 14.55], [0.544, 6.704, 14.569], [-6.676, 6.773, 14.58], [-0.178, 8.945, 16.079], [-5.995, 4.591, 16.097], [-0.179, 1.685, 16.123], [-3.099, 10.424, 16.111], [1.26, 4.583, 16.131], [2.714, 7.515, 16.138], [-1.657, 6.028, 16.155], [-4.542, 7.516, 16.146], [-3.087, 3.158, 16.161], [-0.913, 3.865, 17.827], [-6.721, 6.774, 17.811], [-3.823, 5.326, 17.829], [1.992, 9.678, 17.812], [-3.818, 12.587, 17.807], [-0.915, 11.135, 17.798], [0.54, 6.773, 17.808], [-5.271, 9.695, 17.81], [-2.364, 8.236, 17.799], [-3.084, 3.145, 19.526], [-0.185, 1.691, 19.53], [-6.001, 4.604, 19.519], [-0.179, 8.956, 19.516], [2.726, 7.506, 19.52], [-3.098, 10.418, 19.513], [-1.635, 6.049, 19.524], [1.27, 4.601, 19.528], [-4.545, 7.512, 19.522], [-0.909, 11.143, 21.188], [2.009, 9.681, 21.217], [-3.822, 12.604, 21.223], [-2.362, 8.237, 21.193], [0.555, 6.774, 21.214], [-5.277, 9.694, 21.219], [-3.818, 5.33, 21.21], [-0.896, 3.869, 21.229], [-6.73, 6.788, 21.223], [-3.104, 10.436, 22.904], [-0.158, 8.947, 22.9], [2.723, 7.511, 22.939], [-4.56, 7.527, 22.913], [-1.62, 6.049, 22.906], [1.275, 4.596, 22.971], [-6.013, 4.617, 22.911], [-3.069, 3.138, 22.91], [-0.18, 1.711, 22.982]]}, "structure_relaxed_in_r2scan": {"lattice_angstrom": [[4.358, 8.716, 0.0], [-8.716, 4.358, 0.0], [-1.91, -1.215, 41.294]], "species": ["Ta", "Ta", "Ta", "Ta", "Ta", "Ta", "Ta", "Ta", "Ta", "Ta", "Ta", "Ta", "Ta", "Ta", "Ta", "Ta", "Ta", "Ta", "Ga", "Ga", "Ga", "Sb", "Sb", "Ga", "Sb", "Sb", "Sb", "Sb", "Al", "Al", "Al", "Al", "Al", "Sb", "Sb", "Sb", "Sb", "Sb", "Ga", "Ga", "Ga", "Ga", "Ga", "Sb", "Sb", "Sb", "Sb", "Sb", "Al", "Al", "Al", "Al", "Al", "Sb", "Sb", "Sb", "Sb", "Sb", "Ga", "Ga", "Ga", "Ga", "Ga", "Sb", "Sb", "Sb", "Sb", "Sb", "Al", "Al", "Al", "Al", "Al", "Sb", "Sb", "Sb", "Sb", "Sb", "Ga", "Ga", "Ga", "Ga", "Ga", "Sb", "Sb", "Sb", "Sb", "Sb", "Al", "Al", "Al", "Al", "Al", "Sb", "Sb", "Sb", "Sb", "Sb", "Ga", "Ga", "Ga", "Ga", "Ga", "Sb", "Sb", "Sb", "Sb", "Sb", "Ga", "Al", "Al", "Al", "Ta", "Ta", "Ta", "Ta", "Ta", "Ta", "Ta", "Ta", "Ta", "Ta", "Ta", "Ta", "Ta", "Ta", "Ta", "Ta", "Ta", "Ta", "Ta", "Ta", "Ta", "Ta", "Ta", "Ta", "Ta", "Ta", "Ta", "Ta", "Ta", "Ta", "Ta", "Ta", "Ta", "Ta", "Ta", "Ta", "Ta", "Ta", "Ta", "Ta", "Ta", "Ta", "Ta", "Ta", "Ta", "Ta", "Ta", "Ta", "Ta", "Ta", "Ta", "Ta", "Ta", "Ta"], "cartesian_positions_angstrom": [[-1.879, 6.607, -16.705], [-3.336, 3.662, -16.728], [-0.415, 9.516, -16.711], [2.513, 7.992, -16.662], [-3.33, 10.964, -16.614], [-6.253, 5.183, -16.59], [-0.393, 2.219, -16.664], [1.043, 5.166, -16.566], [-4.758, 8.062, -16.528], [-2.494, 1.395, -15.21], [-1.223, 4.417, -15.149], [-5.59, 3.041, -15.086], [0.237, 7.408, -15.014], [-2.476, 8.771, -14.968], [-3.982, 5.773, -15.011], [-7.03, 7.382, -14.888], [-5.451, 10.279, -14.815], [-8.462, 4.385, -14.817], [0.812, 5.263, -13.631], [-4.583, 7.961, -13.61], [-0.291, 9.71, -13.707], [-0.673, 2.406, -13.166], [-6.142, 5.231, -13.283], [-3.336, 3.447, -13.672], [-1.883, 6.539, -13.161], [-3.13, 10.827, -13.063], [2.278, 8.006, -13.064], [-6.385, 8.471, -11.79], [-2.024, 3.041, -10.704], [2.263, 6.585, -10.681], [-2.278, 11.688, -10.537], [-2.089, 5.675, -10.599], [-6.514, 5.622, -10.524], [-4.304, 2.152, -9.426], [0.019, 2.139, -9.189], [-4.294, 6.441, -9.267], [0.028, 6.549, -9.223], [-4.346, 10.916, -9.09], [-4.342, 4.273, -7.715], [-4.361, 8.641, -7.694], [-0.032, 0.019, -7.609], [0.047, 4.349, -7.681], [0.002, 8.761, -7.731], [-6.537, 4.358, -6.152], [2.179, 4.358, -6.152], [2.179, 8.716, -6.152], [-2.179, 4.358, -6.152], [-2.179, 8.716, -6.152], [-2.179, 10.896, -4.608], [-6.537, 6.537, -4.608], [2.179, 6.537, -4.608], [-2.179, 2.179, -4.608], [-2.179, 6.537, -4.608], [-4.358, 2.179, -3.064], [-4.358, 6.537, -3.064], [-4.358, 10.896, -3.064], [0.0, 2.179, -3.064], [0.0, 6.537, -3.064], [-4.358, 4.358, -1.532], [-4.358, 8.716, -1.532], [0.0, 0.0, -1.532], [0.0, 4.358, -1.532], [0.0, 8.716, -1.532], [-6.537, 4.358, 0.0], [2.179, 4.358, 0.0], [2.179, 8.716, 0.0], [-2.179, 4.358, 0.0], [-2.179, 8.716, 0.0], [-2.179, 10.896, 1.544], [-6.537, 6.537, 1.544], [2.179, 6.537, 1.544], [-2.179, 2.179, 1.544], [-2.179, 6.537, 1.544], [-4.358, 2.179, 3.088], [-4.358, 6.537, 3.088], [-4.358, 10.896, 3.088], [0.0, 2.179, 3.088], [0.0, 6.537, 3.088], [-4.358, 4.358, 4.62], [-4.358, 8.716, 4.62], [0.0, 0.0, 4.62], [0.0, 4.358, 4.62], [0.0, 8.716, 4.62], [-6.537, 4.358, 6.152], [2.179, 4.358, 6.152], [2.179, 8.716, 6.152], [-2.179, 4.358, 6.152], [-2.179, 8.716, 6.152], [-2.281, 10.902, 7.635], [-6.583, 6.54, 7.712], [2.188, 6.552, 7.718], [-2.192, 2.185, 7.724], [-2.142, 6.495, 7.652], [-4.327, 6.437, 9.142], [-0.009, 6.62, 9.25], [-0.118, 10.812, 9.121], [-4.362, 10.813, 9.312], [-0.028, 2.2, 9.376], [-3.345, 8.551, 10.471], [-4.81, 4.249, 10.595], [-0.786, 8.749, 10.709], [0.537, 4.486, 10.732], [-8.252, 4.28, 10.861], [-3.116, 3.154, 12.682], [2.683, 7.815, 12.832], [-4.65, 7.691, 12.837], [-1.559, 6.158, 12.971], [-2.863, 10.62, 13.002], [1.323, 4.466, 13.068], [-6.257, 4.662, 12.666], [-0.011, 1.763, 13.099], [-0.066, 9.118, 13.067], [-3.899, 5.368, 14.515], [-3.75, 12.723, 14.744], [-5.235, 9.892, 14.563], [2.086, 9.902, 14.705], [-0.942, 3.882, 14.575], [-0.782, 11.365, 14.725], [-2.343, 8.323, 14.651], [0.627, 6.815, 14.641], [-6.617, 6.706, 14.646], [-0.138, 9.038, 16.184], [-5.938, 4.684, 16.349], [-0.131, 1.79, 16.286], [-3.046, 10.496, 16.238], [1.307, 4.655, 16.19], [2.742, 7.596, 16.255], [-1.614, 6.113, 16.178], [-4.51, 7.602, 16.205], [-3.043, 3.261, 16.325], [-0.86, 3.97, 17.906], [-6.67, 6.883, 17.922], [-3.762, 5.439, 17.923], [2.017, 9.753, 17.918], [-3.798, 12.648, 17.922], [-0.878, 11.188, 17.919], [0.569, 6.844, 17.856], [-5.243, 9.768, 17.88], [-2.327, 8.302, 17.843], [-3.05, 3.224, 19.63], [-0.141, 1.779, 19.643], [-5.964, 4.684, 19.647], [-0.148, 9.01, 19.6], [2.744, 7.564, 19.602], [-3.062, 10.477, 19.607], [-1.598, 6.126, 19.586], [1.31, 4.671, 19.609], [-4.506, 7.58, 19.602], [-0.875, 11.196, 21.282], [2.044, 9.747, 21.292], [-3.794, 12.666, 21.302], [-2.34, 8.294, 21.264], [0.59, 6.812, 21.274], [-5.238, 9.737, 21.294], [-3.786, 5.384, 21.294], [-0.863, 3.937, 21.306], [-6.683, 6.853, 21.33], [-3.08, 10.498, 22.981], [-0.129, 8.99, 22.958], [2.776, 7.564, 22.995], [-4.523, 7.556, 23.003], [-1.604, 6.089, 22.98], [1.313, 4.632, 23.031], [-5.986, 4.668, 22.996], [-3.041, 3.208, 22.985], [-0.136, 1.773, 23.049]]}}], "notes_on_the_results": {"notes": ["the search could add or remove atoms at the chemical potentials given, as if from a reservoir, and the interface energy includes what that gained; had the two crystals been their only source, with pure elements left over or the alloy's proportions shifted, the same cells would give 0.82 J/m², or less if those elements reacted in turn", "along (001) this ordered alloy is a stack of pure planes, and the search tried only three of each face's four endings, so which parent compound's layer meets the contact, and a surplus of up to a plane, may come from that limit or from only a slight preference"]}, "run_times": ["structure search with the learned potential PET-MAD, 7 runs (68 to 197 atoms): 261 to 548 s each on 16 vCPUs (AMD EPYC, Intel Xeon).", "r²SCAN relaxation in our DFT code, 4 runs (118 to 166 atoms): 115 to 807 s each on 16 vCPUs (AMD EPYC, Intel Xeon).", "r²SCAN single point in our DFT code (162 atoms): 603 s on 60 vCPUs (AMD EPYC).", "r²SCAN single point in our DFT code (118 atoms): 159 s on 16 vCPUs (Intel Xeon).", "r²SCAN single point in our DFT code, 2 runs (166 atoms): 191 to 198 s each on 60 vCPUs (AMD EPYC)."]}